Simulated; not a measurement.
{"formula": "Y7PdS5", "space_group": "Cmcm", "property": "relaxed structure and formation energy", "method": {"name": "r²SCAN", "program": "dft", "known_error": "On compounds other than oxides and halides in our tests, it missed measured formation enthalpies by 0.06 eV per atom and volumes by 1.6% on average. Its competing phases and elements may have used any of our builds. Put on one zero, their energies agreed within 0.13 meV per atom in nine of ten, but about one magnetic run in fifty ended in another state."}, "notes": ["A learned potential took the relaxation's first steps, and DFT finished it. No distortion of lower symmetry was looked for, except any that an order of spins or orbitals brings, so the crystal may be unstable against one.", "The hull is built from a list of measured and predicted phases of these elements, in the same method. Most of those were relaxed by a learned potential and then loosely by DFT, which in a few left the potential's cell as it was.", "In our tests the cohesive energies of 22 transition metals missed by 0.4 eV per atom on average, and a compound carries its elements' errors in proportion.", "The states at the Fermi level are averaged over about 0.1 eV.", "A label such as Y1 counts that element's sites, in the structure's order.", "Our list of phases has no other structure of this formula, so none was compared."], "structure": {"cell": {"a": 3.863, "b": 12.893, "c": 23.598}, "sites": [["Y", "4c", 0, 0.465, 0.25], ["Y", "8f", 0, 0.09, 0.6103], ["Y", "8f", 0, 0.1905, 0.1774], ["Y", "8f", 0, 0.3623, 0.5367], ["Pd", "4c", 0, 0.8004, 0.25], ["S", "4a", 0, 0, 0], ["S", "8f", 0, 0.2754, 0.0704], ["S", "8f", 0, 0.4505, 0.6408]], "relaxed_in": "r²SCAN", "before_relaxation": {"source": "a calculated one from the Alexandria database", "space_group": "Cmcm", "cell": {"a": 3.886, "b": 12.899, "c": 23.603}, "sites": [["Y", "4c", 0, 0.4646, 0.25], ["Y", "8f", 0, 0.0891, 0.6087], ["Y", "8f", 0, 0.1903, 0.1765], ["Y", "8f", 0, 0.3622, 0.5366], ["Pd", "4c", 0, 0.8005, 0.25], ["S", "4a", 0, 0, 0], ["S", "8f", 0, 0.2751, 0.0704], ["S", "8f", 0, 0.4508, 0.6415]]}}, "values": {"formation_energy_eV_per_atom": -1.905, "energy_above_hull_meV_per_atom": 1, "cohesive_energy_eV_per_atom": 5.58, "band_gap_eV": 0.0, "states_at_fermi_level_per_eV_per_atom": 0.44, "unenhanced_sommerfeld_coefficient_mJ_per_K2_per_mol_of_atoms": 1.05, "density_g_per_cm3": 5.02, "volume_Å3_per_atom": 22.6, "magnetic_order": "none", "dimensions_of_bonding": 3, "is_polar": false, "nearest_neighbours_Å": {"Y–S": 2.71, "Y–Pd": 2.87}, "neighbours": {"Y1": "2 S at 2.80 Å and 2 Pd at 2.87 Å", "Y2": "5 S (2 at 2.74, 2 at 2.76 and 1 at 2.85 Å) and 1 Pd at 3.59 Å [YS₅ square pyramid]", "Y3": "3 S (1 at 2.75 and 2 at 2.79 Å), 2 Pd at 2.95 Å and 1 Y at 3.43 Å", "Y4": "6 S (1 at 2.71, 2 at 2.74 and 3 at 2.76 Å) [YS₆ octahedron]", "Pd": "8 Y (2 at 2.87, 4 at 2.95 and 2 at 3.59 Å)", "S1": "6 Y (4 at 2.76 and 2 at 2.85 Å)", "S2 and S3": "6 Y at 2.71 to 2.80 Å"}, "shortest_distances_of_other_pairs_Å": {"Pd–Pd": 3.86}, "lowest_mixture_of_other_formulas": [{"formula": "Y6PdS4", "space_group": "Cmcm", "share_of_atoms": 0.846, "formation_energy_eV_per_atom": -1.841, "structure_is_by_analogy": true}, {"formula": "YS", "space_group": "Fm-3m", "share_of_atoms": 0.154, "formation_energy_eV_per_atom": -2.264, "structure_is_from": "the Materials Project"}], "energy_above_that_mixture_meV_per_atom": 1}, "notes_on_the_results": {"notes": ["Through its 2 to 6 S, each Y shares edges with 0 to 12 Y, and corners with 6 to 10 Y (Y–S–Y 86 to 180°). That count leaves out Pd.", "The formation energy is relative to hcp Y (ferromagnetic in r²SCAN, unlike the real metal; the moments lower that metal by about 40 meV per Y atom), fcc Pd (ferromagnetic in r²SCAN, unlike the real metal; the moments lower that metal by about 10 meV per Pd atom) and orthorhombic S₈.", "The relaxed crystal is itself among the listed phases, one from Alexandria.", "No lower state came from starting with parallel or opposed spins."]}, "run_times": {"relaxation_and_ground_state": ["The learned potential PET-MAD, first guess at the structure, which DFT may not use (26 atoms): 16 s on 4 vCPUs (Intel Xeon).", "r²SCAN single point, 2 runs (26 atoms): 40 s (54 k-points, light settings) and 85 s (20 k-points, spin-polarised) on 4 vCPUs (Intel Xeon).", "r²SCAN single point, 12 runs: from 9 s (26 atoms, 96 k-points, light settings) to 85 s (52 atoms, 48 k-points, spin-polarised, light settings) on 16 vCPUs (AMD EPYC), summing to 6.7 min.", "r²SCAN relaxation (26 atoms, 80 k-points, 5 steps): 32 s on 16 vCPUs (AMD EPYC).", "r²SCAN single point with band energies (26 atoms, 80 k-points, bands at 90 k-points): 32 s on 16 vCPUs (AMD EPYC).", "Together these used 2.2 vCPU-hours."]}}